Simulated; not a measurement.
{"formula": "NaCdAlCl6", "space_group": "P312", "property": "electric field gradients and quadrupole couplings", "method": {"name": "r²SCAN+rVV10", "program": "dft", "known_error": "In our tests on 74 crystals, 83 quadrupole couplings of various elements lay typically 10% from the measured ones, and within 25% four times in five, though small ones can be far off."}, "notes": ["The gradients are for atoms at rest. Vzz is the tensor's principal value of largest size. A coupling is the size of eQVzz/h, for the isotope's tabulated quadrupole moment Q (Stone, IAEA, INDC(NDS)-0833, 2021).", "The remaining notes are on the crystal's structure and ground state.", "The gap of a halide in r²SCAN+rVV10 is typically 25 to 35% too narrow, by our tests."], "structure": {"cell": {"a": 6.39, "c": 5.958}, "sites": [["Na", "1a", 0, 0, 0], ["Cd", "1d", "1/3", "2/3", 0.5], ["Al", "1f", "2/3", "1/3", 0.5], ["Cl", "6l", 0.374, 0.0328, 0.7296]], "relaxed_in": "r²SCAN+rVV10", "starting_structure": "a calculated one from the Alexandria database"}, "values": {"sites": {"Na": {"Vzz_1e21_V_per_m2": -0.153, "asymmetry": 0.0, "isotope": "23Na", "quadrupole_coupling_size_MHz": 0.386, "highest_NQR_line_MHz": 0.193}, "Cd": {"Vzz_1e21_V_per_m2": 2.75, "asymmetry": 0.0}, "Al": {"Vzz_1e21_V_per_m2": -0.04, "asymmetry": 0.0, "isotope": "27Al", "quadrupole_coupling_size_MHz": 0.143, "highest_NQR_line_MHz": 0.043}, "Cl": {"Vzz_1e21_V_per_m2": -10.4, "asymmetry": 0.77, "Vzz_axis": "at 88° to its shortest bond (to Al)", "isotope": "35Cl", "quadrupole_coupling_size_MHz": 20.6, "highest_NQR_line_MHz": 11.3}}}, "ground_state": {"method": "r²SCAN+rVV10", "program": "dft", "energy_above_hull_meV_per_atom": 31, "magnetic_order": "none"}, "notes_on_the_results": {"notes": ["By Löwdin's projections, Cl's p orbital along the axis of Vzz holds 1.95 electrons, and the two across it 1.80 each on average. These counts move charge from anions to cations, so they compare only between sites with like neighbours, and to about 0.03 electron. In our tests an imbalance of under 0.2 electron followed the gradient poorly."]}, "run_times": {"this_property": ["r²SCAN+rVV10 single point with electric field gradients (9 atoms, 252 k-points): 13 s on 4 vCPUs (AMD EPYC).", "r²SCAN+rVV10 single point (9 atoms, 252 k-points): 41 s on 4 vCPUs (Intel Xeon).", "Together these used 3.6 vCPU-minutes."]}}